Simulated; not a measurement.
{"formula": "ScSnTaO6", "space_group": "P4_2nm", "property": "Bader charges", "method": {"name": "r²SCAN, with Bader's analysis of the density", "program": "our DFT code", "known_error": "In our tests on over 100 crystals, our DFT code's and VASP's mean charges of an element differed by 0.01 e in the median, and by about 0.3 e at most, in perchlorates, where our DFT code's match a calculation with all the electrons."}, "notes": ["A Bader charge is not an oxidation state: in a salt it's usually smaller, and in an alloy it also counts how the atoms share the space.", "Our own script averages the atoms' charges, and gives any maximum of the density on a bond between two like atoms of a non-metal or metalloid to those atoms.", "The values leave out spin–orbit coupling.", "The remaining notes are on the crystal's structure and ground state.", "In a wide-gap oxide of Ti, V, Nb, Ta, Mo or W, the gap in r²SCAN is typically 0 to 15% below the measured edge of absorption, by our tests."], "structure": {"cell": {"a": 4.769, "c": 9.457}, "sites": [["Sc", "2a", 0, 0, 0], ["Sn", "2a", 0, 0, 0.3318], ["Ta", "2a", 0, 0, 0.6678], ["O", "4c", 0.1896, 0.1896, 0.5038], ["O", "4c", 0.1945, 0.1945, 0.8228], ["O", "4c", 0.2036, 0.2036, 0.1693]], "relaxed_in": "r²SCAN", "starting_structure": "a calculated one from the Alexandria database"}, "values": {"mean_charges_e": {"Sc": 2.16, "Sn": 2.62, "Ta": 3.07, "O": -1.31}, "mean_basin_volumes_Å3": {"Sc": 8.4, "Sn": 9.8, "Ta": 9.0, "O": 13.4}}, "ground_state": {"method": "r²SCAN", "program": "our DFT code", "energy_above_hull_meV_per_atom": 36, "magnetic_order": "none"}, "run_times": {"this_property": ["Our DFT code, r²SCAN single point with Bader charges (18 atoms, 192 k-points): 25 s on 4 vCPUs (AMD EPYC)."]}}